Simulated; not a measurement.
{"formula": "Rb5NaBi2", "space_group": "P6_3/mmc", "property": "orbital make-up of the electronic states", "method": {"name": "r²SCAN+rVV10, with Löwdin's projections of the states", "program": "our DFT code", "known_error": "In our tests on 61 crystals, our DFT code and VASP agreed within 0.05 eV on a centre and 1 point on a share nine times in ten, but another choice of orbitals often changes a share by 10 to 60% of itself, and typically moves a centre by 0.1 eV, or by 0.3 for an early metal's d and 0.7 for a metal's p."}, "notes": ["Our DFT code projects the states on free atoms' orbitals, made orthogonal by Löwdin's method, and our own script averages over energy, so counts and shares are approximate.", "A shell's centre is the mean energy of the middle 80% of its filled states, over all its element's atoms, and its marks are the means around their 10% and 90% points. Its count includes its share of the bonds, so a formally empty shell has one too.", "Energies are from the valence-band top, and states are counted down to −17 eV. A shell may have gaps between its marks, so its centre is a mean and needn't be a level. Weight in a distant band can pull a mark far out, and the centre too.", "The shares of the highest filled and the lowest empty state are means over any states that are degenerate with them. Those within 0.3 eV can differ, since a flatter band nearby can outweigh that state.", "These states are calculated without spin–orbit coupling, which would split Bi 6p and Rb 4p, and could mix or swap the make-up of the band edges.", "The remaining notes are on the crystal's structure and ground state.", "Without spin–orbit coupling, the gap in r²SCAN+rVV10 of a compound of Pb, Bi or Po can be far wider than the real one, as it is in PbTe and Bi₂Te₃.", "With spin–orbit coupling a gap in r²SCAN+rVV10 is usually too narrow, so it needn't be nearer the real one than the gap without."], "caution": "Some of these results are doubtful; see the notes after them.", "values": {"filled_shells": {"Rb 4p": {"electrons_per_atom": 6.0, "centre_eV": -12.23, "lower_mark_eV": -13.0, "upper_mark_eV": -12.0}, "Bi 6s": {"electrons_per_atom": 1.8, "centre_eV": -9.07, "lower_mark_eV": -9.1, "upper_mark_eV": -9.0}, "Bi 6p": {"electrons_per_atom": 4.6, "centre_eV": -0.39, "lower_mark_eV": -1.0, "upper_mark_eV": -0.1}}, "shares_within_0.3_eV_of_the_valence_band_top_percent": {"Bi 6p": 90, "the rest": 10}, "shares_within_0.3_eV_of_the_conduction_band_bottom_percent": {"Bi 6p": 24, "Bi 6s": 12, "the rest": 65}, "shares_of_the_highest_filled_state_percent": {"Bi 6p": 95, "the rest": 5}, "shares_of_the_lowest_empty_state_percent": {"Bi 6s": 15, "Bi 6p": 7, "the rest": 79}}, "structure": {"cell": {"a": 6.448, "c": 22.158}, "sites": [["Rb", "2c", "1/3", "2/3", 0.25], ["Rb", "4e", 0, 0, 0.1268], ["Rb", "4f", "1/3", "2/3", 0.0524], ["Na", "2d", "1/3", "2/3", 0.75], ["Bi", "4f", "1/3", "2/3", 0.6167]], "relaxed_in": "r²SCAN+rVV10", "starting_structure": "a calculated one from the Alexandria database"}, "ground_state": {"method": "r²SCAN+rVV10", "program": "our DFT code", "energy_above_hull_meV_per_atom": 49, "magnetic_order": "none"}, "notes_on_the_results": {"notes": ["The highest energy at which Rb 4p holds most of the states is −11.88 eV, and the next band begins 2.65 eV above that.", "The rest of the states lies in shells that aren't named, such as most elements' outer s, or in no orbital, as between the atoms. At the conduction-band bottom it is so large that the named shells are a poor description. Most metals' empty p shells aren't projected on, so their neighbours' counts and shares take in part of that weight.", "The remaining notes are on the crystal's structure and ground state.", "Spin–orbit coupling takes the ground state's density of states at the Fermi level from 0.00 to 0.22 per eV per atom."]}, "run_times": {"this_property": ["Our DFT code, r²SCAN+rVV10 single point with density of states (16 atoms, 108 k-points, 300-point k-mesh for the density of states): 19 s on 16 vCPUs (AMD EPYC)."]}}